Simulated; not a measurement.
{"formula": "VGa2Al", "space_group": "I-4m2", "property": "electric field gradients and quadrupole couplings", "method": {"name": "r²SCAN", "program": "dft", "known_error": "In our tests on 74 crystals, 83 quadrupole couplings of various elements lay typically 10% from the measured ones, and within 25% four times in five, though small ones can be far off."}, "notes": ["The gradients are for atoms at rest. Vzz is the tensor's principal value of largest size. A coupling is the size of eQVzz/h, for the isotope's tabulated quadrupole moment Q (Stone, IAEA, INDC(NDS)-0833, 2021). A site's number counts its element's sites in the structure's order."], "caution": "Some of these results are doubtful; see the notes after them.", "values": {"sites": {"V": {"Vzz_1e21_V_per_m2": -4.6, "asymmetry": 0.0, "isotope": "51V", "quadrupole_coupling_size_MHz": 5.79, "highest_NQR_line_MHz": 1.24}, "Ga1": {"Vzz_1e21_V_per_m2": 10.9, "asymmetry": 0.0, "isotope": "69Ga", "quadrupole_coupling_size_MHz": 45.2, "highest_NQR_line_MHz": 22.6}, "Ga2": {"Vzz_1e21_V_per_m2": 0.49, "asymmetry": 0.0, "isotope": "69Ga", "quadrupole_coupling_size_MHz": 2.02, "highest_NQR_line_MHz": 1.01}, "Al": {"Vzz_1e21_V_per_m2": -0.96, "asymmetry": 0.0, "Vzz_axis": "along c", "isotope": "27Al", "quadrupole_coupling_size_MHz": 3.4, "highest_NQR_line_MHz": 1.02}}}, "structure": {"cell": {"a": 3.7, "c": 8.375}, "sites": [["V", "2a", 0, 0, 0], ["Ga", "2b", 0, 0, 0.5], ["Ga", "2c", 0, 0.5, 0.25], ["Al", "2d", 0, 0.5, 0.75]], "relaxed_in": "r²SCAN", "starting_structure": "a calculated one from the Alexandria database"}, "ground_state": {"method": "r²SCAN", "program": "dft", "energy_above_hull_meV_per_atom": 20, "magnetic_order": "none"}, "notes_on_the_results": {"notes": ["By Löwdin's projections, Al's p orbital along the axis of Vzz holds 0.79 electrons, and the two across it 0.69 each on average. These counts move charge from anions to cations, so they compare only between sites with like neighbours, and to about 0.03 electron. In our tests an imbalance of under 0.2 electron followed the gradient poorly.", "At V, Ga1 and Ga2, a coarser mesh of k-points may change the gradient by up to a quarter, or by 0.04 × 10²¹ V/m² where it is small."]}, "run_times": {"this_property": ["r²SCAN single point with electric field gradients (4 atoms, 18,000 k-points): 12 s on 16 vCPUs (AMD EPYC).", "r²SCAN single point with electric field gradients (4 atoms, 6,912 k-points): 26 s on 4 vCPUs (AMD EPYC).", "r²SCAN single point (4 atoms, 3,888 k-points): 25 s on 4 vCPUs (AMD EPYC).", "Together these used 6.6 vCPU-minutes."]}}